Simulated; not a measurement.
{"formula": "SrAu3Be", "space_group": "P4/nmm", "property": "Bader charges", "method": {"name": "r²SCAN, with Bader's analysis of the density", "program": "our DFT code", "known_error": "In our tests on over 100 crystals, our DFT code's and VASP's mean charges of an element differed by 0.01 e in the median, and by about 0.3 e at most, in perchlorates, where our DFT code's match a calculation with all the electrons."}, "notes": ["Sites are numbered by element in the order of the structure's list, and are given only where an element's atoms differ by 0.05 e or more.", "A Bader charge is not an oxidation state: in a salt it's usually smaller, and in an alloy it also counts how the atoms share the space.", "Our own script averages the atoms' charges, and gives any maximum of the density on a bond between two like atoms of a non-metal or metalloid to those atoms.", "Electrons between the atoms, as in an electride, count as an atom's unless the density has a maximum there.", "The values leave out spin–orbit coupling."], "values": {"mean_charges_e": {"Sr": 1.48, "Au": -0.99, "Be": 1.5}, "charges_of_unlike_sites_e": {"Au1": -1.1, "Au2": -0.94}, "mean_basin_volumes_Å3": {"Sr": 17.8, "Au": 26.5, "Be": 2.8}}, "structure": {"origin_choice": 2, "cell": {"a": 6.375, "c": 4.928}, "sites": [["Sr", "2a", 0.75, 0.25, 0], ["Au", "2c", 0.25, 0.25, 0.1341], ["Au", "4e", 0, 0, 0.5], ["Be", "2c", 0.25, 0.25, 0.6735]], "relaxed_in": "r²SCAN", "starting_structure": "a calculated one, made by putting other elements into a structure from the Materials Project or the Crystallography Open Database and relaxing it with the learned potential PET-OMat"}, "ground_state": {"method": "r²SCAN", "program": "our DFT code", "energy_above_hull_meV_per_atom": 8, "magnetic_order": "none"}, "run_times": {"this_property": ["Our DFT code, r²SCAN single point with Bader charges (10 atoms, 432 k-points): 24 s on 4 vCPUs (Intel Xeon)."]}}